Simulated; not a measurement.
{"formula": "Mo2RuB2", "space_group": "Pnnm", "property": "dilute substitutional solute", "of": {"solute": "Ga"}, "method": {"name": "r²SCAN supercell, relaxed in a fixed cell and corrected for its strain", "program": "dft", "known_error": "In pure non-magnetic metals, plain r²SCAN missed 22 measured heats of solution by 0.13 eV on average and up to 0.5, 32 changes of volume by 0.6 Å³ and up to 3.8, with transition metals' the worst, and 18 bindings with a vacancy by 0.07 eV and up to 0.2, and all three heats at saturation were 0.3 to 0.7 eV too high; no compound was checked."}, "notes": ["One atom of Ga took the place of one of Ru or Mo or B in a supercell of 80 atoms that repeats every 9.7 Å, and the atoms were relaxed in the fixed cell. Each of five unlike sites was calculated.", "An element's sites are numbered in the order in which the structure lists them."], "values": {"replaces": "Ru", "heat_of_solution_from_its_element_eV": 0.55, "chemical_potential_of_the_replaced_atom_for_that_heat_from_its_element_eV": 0.0, "heat_of_solution_at_saturation_eV": 1.74, "change_of_volume_Å3_per_solute_atom": 0.7}, "structure": {"cell": {"a": 7.473, "b": 9.578, "c": 3.077}, "sites": [["Mo", "4g", 0.0775, 0.1389, 0], ["Mo", "4g", 0.3075, 0.8693, 0], ["Ru", "4g", 0.1187, 0.6069, 0], ["B", "4g", 0.3788, 0.2662, 0], ["B", "4g", 0.3857, 0.46, 0]], "relaxed_in": "r²SCAN", "starting_structure": "a calculated one from the Materials Project"}, "ground_state": {"method": "r²SCAN", "program": "dft", "energy_above_hull_meV_per_atom": 15, "magnetic_order": "none"}, "notes_on_the_results": {"notes": ["Its heat of solution on Ru is 0.55 eV, counted from α-Ga (space group Cmce). That is for the growth of the host that favours the solute most, with a chemical potential, counted from the element at 0 K, of 0.00 eV for Ru, in equilibrium with elemental Ru. The heat would be 0.96 eV on Mo2, 1.41 eV on B1, 1.76 eV on Mo1 and 2.28 eV on B2, in the growth that favours each. So those differences needn't be site preferences. The Ga prefers the site of Ru to that of Mo2 by 0.41 eV where the host is grown poorest in Ru or Mo, and the site of Ru to that of Mo2 by 0.47 eV where it is poorest in B. At saturation the heat on Ru is 1.74 eV, with chemical potentials, counted from the elements at 0 K, of −1.19 eV for Ga and 0.00 eV for Ru, in equilibrium with elemental Ru, solid MoB from the Materials Project and solid Mo₂Ru₅GaB₂ from Alexandria. That heat depends on how stable solid Mo₂Ru₅GaB₂ really is, for which only a predicted structure was used. The higher the heat at saturation, the less dissolves.", "With the Ga on Ru, relaxing moves the nearest atoms: 3 B by 0.03 Å outwards. The Ga ends 0.12 Å off the site, and as nearest neighbours has 3 B at 2.27 to 2.44 Å and 1 Ru at 2.59 Å. By the cell's stress and the host's bulk modulus, each atom of Ga would swell the crystal by 0.7 Å³, or 6% of a mean atom's volume. This state has no moments, and no run started with one on the solute.", "On Mo2 the Ga would change the volume by −0.2 Å³, and has 5 B at 2.46 to 2.50 Å, 4 Ru at 2.59 to 2.64 Å and 2 Mo at 2.84 Å. On B1 it would change the volume by +9.7 Å³, and has 1 B at 2.19 Å, 2 Ru at 2.33 Å and 6 Mo at 2.51 to 2.56 Å. On Mo1 it would change the volume by −0.6 Å³, and has 7 B at 2.39 to 2.45 Å, 3 Ru at 2.60 to 2.75 Å and 2 Mo at 2.73 Å. On B2 it would change the volume by +10.1 Å³, and has 2 B at 2.14 Å, 1 Ru at 2.39 Å and 6 Mo at 2.41 to 2.48 Å.", "No site between the atoms was calculated. Each cell was relaxed again after the Ga had been pushed 0.3 Å off its place, so that no symmetry could hold it. That gained no more than 0.02 eV. A lower form may still have been missed. Zero-point motion and the entropy of vibrations are left out."]}, "run_times": {"this_property": ["Choice of a supercell: 2 s on 16 vCPUs (AMD EPYC).", "r²SCAN single point, 13 runs: from 19 s (20 atoms, 756 k-points) to 3.8 min (80 atoms, 189 k-points) on 16 vCPUs, summing to 22 min.", "r²SCAN relaxation in a fixed cell, 15 runs (80 atoms, 3×3×3 k-mesh): from 41 s (5 steps) to 2.0 min (6 steps) on 16 vCPUs, summing to 18 min.", "Together these used 11 vCPU-hours.", "Its runs, timed or not, include those on the perfect crystal, but not any shared ones behind its elements' energies and its competing phases."]}}